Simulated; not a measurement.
{"formula": "TiNb14Mo", "space_group": "Cmmm", "property": "magnetic moments under pressure", "method": {"name": "r²SCAN, from cells of slightly less and more volume with the shape and atoms relaxed, at 0 K", "program": "dft", "known_error": "In our tests of r²SCAN on three strongly magnetic metals, the net moment's fall with pressure was within 12% of the measured one in two of them, but three times too small in YFe₂, and in 29 crystals whose d ln m/d ln V was 1 or more, another meta-GGA found no magnetic order in half, and typically differed by a factor of two in the rest."}, "caution": "The crystal's structure or ground state is in some doubt; see the notes after the results.", "structure": {"cell": {"a": 6.589, "b": 9.285, "c": 9.299}, "sites": [["Ti", "2a", 0, 0, 0], ["Nb", "2c", 0.5, 0, 0.5], ["Nb", "2d", 0, 0, 0.5], ["Nb", "4e", 0.25, 0.25, 0], ["Nb", "4f", 0.25, 0.25, 0.5], ["Nb", "8n", 0, 0.2455, 0.2469], ["Nb", "8o", 0.2569, 0, 0.2445], ["Mo", "2b", 0.5, 0, 0]], "relaxed_in": "r²SCAN", "starting_structure": "a calculated one from the Alexandria database"}, "values": {"log_moment_slope_with_log_volume": 8.56, "hydrostatic_bulk_modulus_GPa": 174}, "ground_state": {"method": "r²SCAN", "program": "dft", "energy_above_hull_meV_per_atom": 11, "magnetic_order": "antiferromagnetic", "kind_of_order_is_decided_in_this_method": false}, "notes_on_the_results": {"notes": ["With 2% less and more volume (steps of 0.02 in ln V), and the shape and atoms relaxed, in the same magnetic order, the pressure changes by +3.61 and −3.36 GPa, which is a bulk modulus of 174 GPa. Each 1% of volume changes a by 0.34%, b by 0.33% and c by 0.34%.", "The integral of the spin density's size, which is 0.07 μB per atom, changes by −18.45% when squeezed and by +15.79% when stretched, so d ln m/d ln V is 8.56.", "The remaining notes are on the crystal's structure and ground state.", "The magnetic order is undecided, since the lowest states are too close to rank with confidence. DFT often gives a metal weak moments that the real one lacks, so this one's may not be real."]}, "run_times": {"this_property": ["r²SCAN relaxation in a fixed cell, 8 runs (32 atoms, 216 k-points, spin-polarised): from 1.8 min (1 step) to 5.0 min (3 steps) on 16 vCPUs (Intel Xeon), summing to 31 min."]}}